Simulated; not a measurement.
{"formula": "SrLu2O4", "space_group": "Pnma", "property": "point defect", "of": {"defect": "Zr on Lu's site", "site": ["Lu", "4c", 0.0786, 0.25, 0.8912]}, "method": {"name": "HSE06 supercell at one k-point, with the atoms held where r²SCAN left them after a search in PBEsol, and corrected for its size", "program": "VASP 6.6.1, with our DFT code for the band gap and the permittivities, and pydefect 0.10.1 for the correction"}, "notes": ["Charges from +1 to −1 were calculated, in a supercell of 84 atoms whose images lie 10.0 Å apart. There, at one mean-value k-point, away from Γ, VASP relaxed twelve defect structures with PBEsol, and then, with r²SCAN, the best at each charge that the defect held. A relaxation stops, often at its first step in the second functional, once it is predicted to gain under 4 meV more in the first or 8 meV in the second, and that gain is counted. One that runs out of steps may have up to 50 meV left. The size correction (after Kumagai and Oba) uses a static permittivity of 15.9 to 17.7 by axis. Of two sites it is on the one that is lowest at a charge of +1, by 0.20 eV in PBEsol. Its other charges were started only there, and on another site its levels may differ.", "Only the nearest neighbours are listed, so longer bonds may be left out.", "The remaining notes are on the crystal's structure and ground state.", "The gap in r²SCAN is typically 20 to 30% too narrow, by our tests."], "caution": "Some of these results are doubtful; see the notes after them.", "values": {"host_band_gap_eV": 5.3, "stable_charges": [1, 0], "further_charges_may_be_stable": true, "transition_levels": [{"charges": "+1/0", "above_valence_band_eV": null, "below_conduction_band_eV": null}]}, "structure": {"cell": {"a": 9.965, "b": 3.331, "c": 11.73}, "sites": [["Sr", "4c", 0.2462, 0.25, 0.1508], ["Lu", "4c", 0.0739, 0.25, 0.3883], ["Lu", "4c", 0.0786, 0.25, 0.8912], ["O", "4c", 0.0757, 0.25, 0.5762], ["O", "4c", 0.2902, 0.25, 0.8306], ["O", "4c", 0.3776, 0.25, 0.521], ["O", "4c", 0.4816, 0.25, 0.2832]], "relaxed_in": "r²SCAN", "starting_structure": "a calculated one from the Open Quantum Materials Database"}, "ground_state": {"method": "r²SCAN", "program": "our DFT code", "energy_above_hull_meV_per_atom": 0, "magnetic_order": "none"}, "notes_on_the_results": {"notes": ["VASP then ran HSE06 on three of the defect's structures and on the perfect cell, with the atoms held. Those are the states that were stable in r²SCAN or might become so, with any other spin that lay lowest in PBEsol but that neither of the two could hold, and the hybrid hasn't tested any other charge. The valence-band top is the perfect cell's highest level, moved by r²SCAN's step from its k-point to the true top, and the gap of 5.3 eV is HSE06's by our DFT code.", "As the Fermi level rises through the gap, the defect's charge goes from +1 to 0. (+1/0) isn't settled: at a charge of 0, the study in r²SCAN, with self-interaction taken out, traps its electron, and the hybrid binds it less than that study does, and by under 0.6 eV if at all, on a structure from that study. It isn't known whether the defect can turn negative.", "Counting from the valence-band top, the study from r²SCAN's energies, in the same gap, has (+1/0) at 4.62 eV. That study's energy at a charge of 0 isn't plain r²SCAN's, whose self-interaction tends to spread a carrier. The trapped electron's energy is taken from its orbital, as calculated in the same structure without that carrier.", "At a charge of +1, it has 6 O at 2.08 to 2.19 Å, where Lu had 6 O at 2.18 to 2.30 Å.", "With self-interaction taken out, the study in r²SCAN traps an electron 0.68 eV from the conduction-band bottom, at a charge of 0. Methods can differ by half an eV or more on such a carrier, even on one structure.", "Where Zr has a partly filled d or f shell, its levels are less sure, since its structures and spins come from semilocal functionals, and a hybrid too can misplace such a shell. At a charge of −1 the extra electrons spread widely from each of the search's usual starting structures that settled in PBEsol, whose conduction band lies too low. So four distorted starting structures were relaxed again at a k-point where that band lies 0.85 eV higher. None gave a settled structure with those electrons localised in the gap. A DX centre isn't ruled out.", "These further numbers aren't settled. A state at a charge of 0 isn't counted, since a carrier is bound less than in r²SCAN with its self-interaction taken out. If it is counted, then by HSE06's own states, at +1 and 0, (+1/0) lies 0.19 eV below the conduction-band bottom.", "No starting structure put a second electron into the first one's distortion, so a state with two may lie lower than any here, which would deepen its level or add one.", "HSE06 often makes so wide a gap too narrow, by a few tenths of an eV or, in the widest, by over 2 eV, so levels may lie further from one edge or both than is given, and one just inside the true gap may be missed.", "The remaining notes are on the crystal's structure and ground state.", "Learned potentials relaxed some other structures of this formula and put them higher, and DFT didn't calculate them, so one may still be lower."], "on_the_method": {"known_error": "Twenty donors' levels were 0.13 eV from measured ones on average, but the eight deeper than 0.1 eV were 0.3 off and the worst 1.2."}}, "run_times": {"this_property": ["Our DFT code, r²SCAN single point (28 atoms, 24 k-points): 17 s on 4 vCPUs (AMD EPYC).", "Our DFT code, HSE06 single point (28 atoms, 12 k-points): 86 s on 16 vCPUs (AMD EPYC).", "Our DFT code, r²SCAN single point with band energies (28 atoms, 48 k-points, bands at 4 k-points): 30 s on 4 vCPUs (AMD EPYC).", "Our DFT code, r²SCAN DFPT Γ-point phonons, permittivity and Born charges with their ground state (28 atoms, 24 k-points, further k-points of its own for the field's response): 2.2 min on 16 vCPUs (AMD EPYC).", "pydefect, finite-size charge corrections, 19 runs: 2 to 6 s each on 4 vCPUs, summing to 51 s.", "Its runs, timed or not, include those on the perfect crystal, and the semilocal search for the defect's structures."]}}